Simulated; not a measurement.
{"molecule": "WCl4(OH)", "what": "How tetrachloro(hydroxo)tungsten ionises, takes up an electron and breaks into ions, in the gas", "formula": "HCl4OW", "ligands": {"OH": "hydroxo"}, "about": "Each species is calculated as one molecule in vacuum, in its lowest form found. Molecules are chosen to fill series, and some have never been made.", "series": ["The ions of MCl4(OH), in the gas", "The ions of WCl4X, in the gas", "The ions of WClₙ(OH), in the gas", "Ions by the loss of Cl from MCl4(OH), in the gas", "Ions by the loss of Cl from WCl4X, in the gas", "Ions by the loss of Cl from WClₙ(OH), in the gas", "Ions by the loss of OH from MCl4(OH), in the gas", "Ions by the loss of X from WCl4X, in the gas", "Ions by the loss of OH from WClₙ(OH), in the gas"], "method": {"program": "PySCF 2.15.1, with density fitting. Our own code converges most of its orbitals, by direct minimisation, moves the atoms, and does some of its sums in a faster order.", "structures": "Relaxed in ωB97X-D3(BJ) and def2-TZVP (def2-SVP on C and H past 12 atoms), with core potentials beyond Kr, and with diffuse s and p functions for an anion. Differences of its forces gave the harmonic vibrations. Hirshfeld's charges and spins rest on spherical, spin-restricted Hartree–Fock atoms in their ground configurations, with fractional fillings.", "search": "A neutral's shapes, conformers and spins were searched with the learned potential OrbMol-v2, and then with DFT. Each ion was relaxed in its likely spins, first in def2-SVP, from the neutral's structure, from forms that the potential proposed and, with up to 8 atoms, from stretched and bent ones. It's the lowest form that any start reached, even if its bonds changed. Other isomers weren't searched for, and may lie lower.", "energies": "Differences of single points on those structures, with all electrons and scalar relativity (X2C), in x2c-TZVPPall with diffuse s, p and d functions (on H, x2c-TZVPall with a diffuse s). Each electronic state is the lowest found in ωB97X-D3(BJ), and the other methods start from it. Open shells are unrestricted, and so is a singlet where that was found to lower it. The main method is ωB97M-V, whose VV10 term is added after convergence, and B2GP-PLYP is a double hybrid. Each species has the spin that is lowest in ωB97M-V, unless all three other functionals put another lower. PBE0, and r²SCAN more so, tend to spread a hole or an extra electron too widely, which makes such ions too stable. An anion counts only if it holds its electron, in ωB97M-V and at its own structure, since the energy of one that doesn't depends on the basis.", "CCSD(T)": "On BHandHLYP's determinant of the same state, in x2c-QZVPPall with diffuse s to f functions (on H, x2c-TZVPPall with diffuse s and p). The empty orbitals are cut to the natural ones with fillings over about 10⁻⁴, and MP2 adds the rest. The valence is correlated, with the outer core of groups 1 to 12 and the filled d shell of groups 13 and 14. It isn't extrapolated to a complete basis.", "shared_terms": "Every method's value includes the same spin–orbit shift, from two-component X2C with Boettger's screening, in a split-valence basis, with 30% exact and 70% non-collinear Slater exchange, whose spin part is scaled where a transition metal's spin would otherwise change. In tests that scaling itself lowered a state by up to 0.14 eV (2% of an ionisation energy), and which states had it isn't recorded. The shift can also miss much of a degenerate level's lowering, which matters most in small radicals of heavy metals. Adiabatic values and thresholds are for 0 K, with the same unscaled zero-point energies. Vertical ones have none. An affinity is positive where the anion lies below the neutral.", "neutrals_whose_search_was_refined_in_PBE0-D3(BJ)_in_dft": ["WCl4(OH)", "WCl4", "OH"]}, "checks_against_measurements": ["On 24 measured vertical ionisation energies of transition metals' compounds (d⁰ and d¹⁰ halides and oxides, metallocenes and two carbonyls), ωB97M-V is off by a mean of 0.22 eV (2.3%), which passes the limit of 5% that was set beforehand, as do its trends. It had no case like this one, so this counts as unchecked.", "On 23 measured adiabatic ionisation energies of transition metals' compounds (small oxides, carbonyls, Cp compounds and three monofluorides), ωB97M-V is off by a mean of 0.22 eV (2.9%), which passes the limit of 5% that was set beforehand, as do its trends. It had no case like this one, so this counts as unchecked.", "On 36 measured adiabatic electron affinities of transition metals' compounds (mostly oxides and carbonyls, with only two halides), ωB97M-V is off by a mean of 0.20 eV (9.8%), which passes the limit of 12% that was set beforehand, as do its trends. It had no case like this one, so this counts as unchecked.", "On 14 measured vertical detachment energies (two thirds of them of metal halides' closed-shell anions), ωB97M-V is off by a mean of 0.13 eV (2.7%), but that is too few to judge. It gave no value for 1 more. Its mean signed error is -2.0%, and its largest is 0.22 eV. Its differences between related molecules are 17% off, and 5 of the 5 that are clearly not zero have the right sign. The other methods' mean errors are PBE0-D3(BJ) 11.1% on 14, r²SCAN-D4 15.0% on 14, B2GP-PLYP-D3(BJ) 5.4% on 14, CCSD(T) 1.2% on 14.", "On 16 measured thresholds of dissociative ionisation (of halomethanes, three hydrides and three carbonyls), ωB97M-V is off by a mean of 0.25 eV (2.1%), which passes the limit of 3% that was set beforehand, as do its trends. It had no case like this one, so this counts as unchecked.", "Vertical affinities and the other thresholds have no check of their own."], "check_of_the_search": "120 of these molecules, of up to 25 atoms, were drawn at random and calculated again from other starts, with twice the search. Of 63 main-group ones, 59 kept their ionisation energies and adiabatic affinity within 0.05 eV (about 0.5% of an ionisation energy), and in 1 a value changed by over 0.2 eV or only one search found the ion. Of 57 with a transition metal, 54 kept their ionisation energies and adiabatic affinity within 0.05 eV (about 0.5% of an ionisation energy), and in none a value changed by over 0.2 eV or only one search found the ion.", "check_in_a_second_code": "Psi4 1.11 repeated ωB97M-V's single points for 56 small molecules drawn at random, from its own first guess and with no search for the electronic state. Of 99 adiabatic ionisation energies and affinities, 88 agree within 0.02 eV (about 0.2% of an ionisation energy, or 1% of an affinity), and 9 differ by over 0.1 eV. In 8 of those Psi4's total energies are the higher, as they would be if it stopped in a higher state. The median difference is 0.3 meV. ", "ionisation": {"vertical_ionisation_energy": {"eV": {"ωB97M-V": 8.9, "PBE0-D3(BJ)": 8.61, "r²SCAN-D4": 8.32, "B2GP-PLYP-D3(BJ)": 8.42, "CCSD(T)": 8.61}, "agreement": "They agree on its sign, and span 0.58 eV (7% of ωB97M-V's).", "of_which_eV": {"spin–orbit": 0.1}}, "adiabatic_ionisation_energy": {"eV": {"ωB97M-V": 8.55, "PBE0-D3(BJ)": 8.31, "r²SCAN-D4": 8.11, "B2GP-PLYP-D3(BJ)": 8.16, "CCSD(T)": 8.36}, "agreement": "They agree on its sign, and span 0.44 eV (5% of ωB97M-V's).", "of_which_eV": {"zero-point": 0.0, "spin–orbit": 0.08}}, "the_ion's_relaxation_from_the_neutral's_structure_in_ωB97M-V_eV": -0.32, "the_orbital_that_is_emptied_in_ωB97M-V": {"percent_on": {"W 5d": 61, "Cl 3p": 36}, "rms_radius_Å": 1.8, "without_that_electron_it_is_a": "singlet"}}, "attachment": {"vertical_electron_affinity": {"eV": {"ωB97M-V": 2.98, "PBE0-D3(BJ)": 2.79, "r²SCAN-D4": 2.59, "B2GP-PLYP-D3(BJ)": 2.74, "CCSD(T)": 2.89}, "agreement": "They agree on its sign, and span 0.39 eV (13% of ωB97M-V's).", "of_which_eV": {"spin–orbit": -0.05}}, "adiabatic_electron_affinity": {"eV": {"ωB97M-V": 3.28, "PBE0-D3(BJ)": 3.04, "r²SCAN-D4": 2.88, "B2GP-PLYP-D3(BJ)": 3.03, "CCSD(T)": 3.21}, "agreement": "They agree on its sign, and span 0.40 eV (12% of ωB97M-V's).", "of_which_eV": {"zero-point": 0.0, "spin–orbit": -0.07}}, "anion's_vertical_detachment_energy": {"eV": {"ωB97M-V": 3.58, "PBE0-D3(BJ)": 3.36, "r²SCAN-D4": 3.13, "B2GP-PLYP-D3(BJ)": 3.3, "CCSD(T)": 3.45}, "agreement": "They agree on its sign, and span 0.45 eV (13% of ωB97M-V's).", "of_which_eV": {"spin–orbit": -0.09}}, "the_ion's_relaxation_from_the_neutral's_structure_in_ωB97M-V_eV": -0.32, "the_extra_electron's_orbital_in_the_relaxed_anion_in_ωB97M-V": {"percent_on": {"W 5d": 70, "Cl 3p": 20}, "rms_radius_Å": 1.6, "without_that_electron_it_is_a": "doublet"}}, "breaking": {"a_threshold_is": "The least energy that an electron has to bring, for two parts at rest in their lowest forms. An ion can appear later than that, since no barrier or rate of breaking is calculated, and attachment happens only at the molecule's resonances, which aren't calculated either. A negative threshold means that the step gives out energy. To break a bond into neutrals or an ion pair, an electron usually has to excite the molecule first, which can take several eV more than the energy given. Only the breaks that are listed were calculated, and another, such as one within a ligand or the loss of H2 or HX, may need less.", "breaks": [{"parts": [{"species": "WCl3(OH)", "name": "trichloro(hydroxo)tungsten", "spins": {"WCl3(OH)": "triplet", "WCl3(OH)⁺": "doublet", "WCl3(OH)⁻": "quartet"}, "in_ωB97M-V_eV": {"adiabatic ionisation energy": 7.78, "adiabatic electron affinity": 2.12}}, {"species": "Cl", "name": "chlorine atom", "spins": {"Cl": "doublet", "Cl⁺": "triplet", "Cl⁻": "singlet"}, "in_ωB97M-V_eV": {"adiabatic ionisation energy": 12.99, "adiabatic electron affinity": 3.59}}], "thresholds": [{"bond dissociation energy at 0 K": "WCl4(OH) → WCl3(OH) + Cl", "eV": {"ωB97M-V": 3.09, "PBE0-D3(BJ)": 3.21, "r²SCAN-D4": 3.39, "B2GP-PLYP-D3(BJ)": 3.29, "CCSD(T)": 3.16}, "agreement": "They agree on its sign, and span 0.30 eV (10% of ωB97M-V's).", "of_which_eV": {"zero-point": -0.06, "spin–orbit": -0.01}}, {"dissociative ionisation": "e⁻ + WCl4(OH) → WCl3(OH)⁺ + Cl + 2 e⁻", "eV": {"ωB97M-V": 10.87, "PBE0-D3(BJ)": 10.83, "r²SCAN-D4": 10.86, "B2GP-PLYP-D3(BJ)": 10.82, "CCSD(T)": 10.84}, "agreement": "They agree on its sign, and span 0.05 eV (0% of ωB97M-V's).", "of_which_eV": {"zero-point": -0.04, "spin–orbit": 0.0}, "dissociation_energy_of_WCl4(OH)⁺_into_these_in_ωB97M-V_eV": 2.31}, {"dissociative ionisation": "e⁻ + WCl4(OH) → WCl3(OH) + Cl⁺ + 2 e⁻", "eV": {"ωB97M-V": 16.07, "PBE0-D3(BJ)": 16.18, "r²SCAN-D4": 16.42, "B2GP-PLYP-D3(BJ)": 16.17, "CCSD(T)": 16.06}, "agreement": "They agree on its sign, and span 0.36 eV (2% of ωB97M-V's).", "of_which_eV": {"zero-point": -0.06, "spin–orbit": 0.02}, "dissociation_energy_of_WCl4(OH)⁺_into_these_in_ωB97M-V_eV": 7.52}, {"dissociative attachment": "e⁻ + WCl4(OH) → WCl3(OH)⁻ + Cl", "eV": {"ωB97M-V": 0.97, "PBE0-D3(BJ)": 1.21, "r²SCAN-D4": 1.48, "B2GP-PLYP-D3(BJ)": 1.31, "CCSD(T)": 1.02}, "agreement": "They agree on its sign, and span 0.51 eV (53% of ωB97M-V's).", "of_which_eV": {"zero-point": -0.06, "spin–orbit": 0.01}, "dissociation_energy_of_WCl4(OH)⁻_into_these_in_ωB97M-V_eV": 4.24}, {"dissociative attachment": "e⁻ + WCl4(OH) → WCl3(OH) + Cl⁻", "eV": {"ωB97M-V": -0.5, "PBE0-D3(BJ)": -0.31, "r²SCAN-D4": -0.18, "B2GP-PLYP-D3(BJ)": -0.22, "CCSD(T)": -0.36}, "agreement": "They agree on its sign, and span 0.32 eV (64% of ωB97M-V's).", "of_which_eV": {"zero-point": -0.06, "spin–orbit": 0.03}, "dissociation_energy_of_WCl4(OH)⁻_into_these_in_ωB97M-V_eV": 2.78}, {"ion pair": "e⁻ + WCl4(OH) → WCl3(OH)⁺ + Cl⁻ + e⁻", "eV": {"ωB97M-V": 7.28, "PBE0-D3(BJ)": 7.31, "r²SCAN-D4": 7.28, "B2GP-PLYP-D3(BJ)": 7.31, "CCSD(T)": 7.32}, "agreement": "They agree on its sign, and span 0.04 eV (1% of ωB97M-V's).", "of_which_eV": {"zero-point": -0.04, "spin–orbit": 0.04}}]}, {"parts": [{"species": "WCl4", "name": "tungsten tetrachloride", "spins": {"WCl4": "triplet", "WCl4⁺": "doublet", "WCl4⁻": "quartet"}, "in_ωB97M-V_eV": {"adiabatic ionisation energy": 8.25, "adiabatic electron affinity": 2.3}}, {"species": "OH", "name": "hydroxyl radical", "spins": {"OH": "doublet", "OH⁺": "triplet", "OH⁻": "singlet"}, "in_ωB97M-V_eV": {"adiabatic ionisation energy": 12.98, "adiabatic electron affinity": 1.7}}], "thresholds": [{"bond dissociation energy at 0 K": "WCl4(OH) → WCl4 + OH", "eV": {"ωB97M-V": 3.45, "PBE0-D3(BJ)": 3.46, "r²SCAN-D4": 3.6, "B2GP-PLYP-D3(BJ)": 3.6, "CCSD(T)": 3.54}, "agreement": "They agree on its sign, and span 0.15 eV (4% of ωB97M-V's).", "of_which_eV": {"zero-point": -0.15, "spin–orbit": 0.06}}, {"dissociative ionisation": "e⁻ + WCl4(OH) → WCl4⁺ + OH + 2 e⁻", "eV": {"ωB97M-V": 11.71, "PBE0-D3(BJ)": 11.55, "r²SCAN-D4": 11.56, "B2GP-PLYP-D3(BJ)": 11.58, "CCSD(T)": 11.67}, "agreement": "They agree on its sign, and span 0.16 eV (1% of ωB97M-V's).", "of_which_eV": {"zero-point": -0.13, "spin–orbit": 0.07}, "dissociation_energy_of_WCl4(OH)⁺_into_these_in_ωB97M-V_eV": 3.15}, {"dissociative ionisation": "e⁻ + WCl4(OH) → WCl4 + OH⁺ + 2 e⁻", "eV": {"ωB97M-V": 16.43, "PBE0-D3(BJ)": 16.41, "r²SCAN-D4": 16.6, "B2GP-PLYP-D3(BJ)": 16.53, "CCSD(T)": 16.46}, "agreement": "They agree on its sign, and span 0.19 eV (1% of ωB97M-V's).", "of_which_eV": {"zero-point": -0.19, "spin–orbit": 0.06}, "dissociation_energy_of_WCl4(OH)⁺_into_these_in_ωB97M-V_eV": 7.88}, {"dissociative attachment": "e⁻ + WCl4(OH) → WCl4⁻ + OH", "eV": {"ωB97M-V": 1.15, "PBE0-D3(BJ)": 1.33, "r²SCAN-D4": 1.64, "B2GP-PLYP-D3(BJ)": 1.51, "CCSD(T)": 1.28}, "agreement": "They agree on its sign, and span 0.49 eV (43% of ωB97M-V's).", "of_which_eV": {"zero-point": -0.17, "spin–orbit": 0.06}, "dissociation_energy_of_WCl4(OH)⁻_into_these_in_ωB97M-V_eV": 4.43}, {"dissociative attachment": "e⁻ + WCl4(OH) → WCl4 + OH⁻", "eV": {"ωB97M-V": 1.75, "PBE0-D3(BJ)": 1.88, "r²SCAN-D4": 1.99, "B2GP-PLYP-D3(BJ)": 1.87, "CCSD(T)": 1.76}, "agreement": "They agree on its sign, and span 0.24 eV (14% of ωB97M-V's).", "of_which_eV": {"zero-point": -0.15, "spin–orbit": 0.06}, "dissociation_energy_of_WCl4(OH)⁻_into_these_in_ωB97M-V_eV": 5.03}, {"ion pair": "e⁻ + WCl4(OH) → WCl4⁺ + OH⁻ + e⁻", "eV": {"ωB97M-V": 10.0, "PBE0-D3(BJ)": 9.97, "r²SCAN-D4": 9.95, "B2GP-PLYP-D3(BJ)": 9.85, "CCSD(T)": 9.89}, "agreement": "They agree on its sign, and span 0.15 eV (2% of ωB97M-V's).", "of_which_eV": {"zero-point": -0.13, "spin–orbit": 0.07}}]}], "notes": ["In ωB97M-V the lowest dissociative ionisation here is e⁻ + WCl4(OH) → WCl3(OH)⁺ + Cl + 2 e⁻, at 10.87 eV. It's the lowest in the other methods too.", "In ωB97M-V the lowest dissociative attachment here is e⁻ + WCl4(OH) → WCl3(OH) + Cl⁻, at -0.50 eV. It's the lowest in the other methods too."]}, "structures": [{"species": "WCl4(OH)", "spin": "doublet", "⟨S²⟩_in_ωB97M-V": 0.75, "in_ωB97X-D3(BJ)": {"parts": [{"part": "W", "count": 1, "Hirshfeld_charge_e": 0.59, "Hirshfeld_spin": 0.75}, {"part": "Cl", "count": 1, "distances_Å": {"W–Cl": 2.29}, "Hirshfeld_charge_e": -0.16, "Hirshfeld_spin": 0.08}, {"part": "Cl", "count": 2, "distances_Å": {"W–Cl": 2.242}, "Hirshfeld_charge_e": -0.09, "Hirshfeld_spin": 0.05}, {"part": "Cl", "count": 1, "distances_Å": {"W–Cl": 2.327}, "Hirshfeld_charge_e": -0.21, "Hirshfeld_spin": 0.07}, {"part": "OH", "count": 1, "distances_Å": {"W–O": 1.841}, "Hirshfeld_charge_e": -0.04, "Hirshfeld_spin": -0.01}], "angles_degrees": {"Cl–W–Cl": [90, 91, 115, 177], "Cl–W–O": [88, 89, 123]}, "zero_point_energy_eV": 0.515, "harmonic_wavenumbers_cm⁻¹": "70 102 133 139 161 170 270 355 381 396 414 428 664 769 3852", "atoms_Å": "W 0.000 0.000 0.000; Cl -1.614 1.139 -1.159; Cl -1.540 -0.955 1.320; Cl 0.857 1.911 0.800; Cl 1.675 -1.204 1.078; O 0.567 -0.760 -1.578; H 1.310 -1.375 -1.588"}}, {"species": "WCl4(OH)⁺", "spin": "singlet", "spins_relaxed": ["singlet", "triplet"], "starts_relaxed": {"by the learned potential": 27, "by DFT": 10}, "in_ωB97X-D3(BJ)": {"parts": [{"part": "W", "count": 1, "Hirshfeld_charge_e": 0.74}, {"part": "Cl", "count": 3, "distances_Å": {"W–Cl": 2.204}, "Hirshfeld_charge_e": 0.06}, {"part": "Cl", "count": 1, "distances_Å": {"W–Cl": 2.233}, "Hirshfeld_charge_e": 0.01}, {"part": "OH", "count": 1, "distances_Å": {"W–O": 1.807}, "Hirshfeld_charge_e": 0.07}], "angles_degrees": {"Cl–W–Cl": [89, 90, 119, 120, 121], "Cl–W–O": [90, 91, 179]}, "zero_point_energy_eV": 0.519, "harmonic_wavenumbers_cm⁻¹": "31 40 138 141 196 236 237 405 436 442 464 476 478 825 3834", "atoms_Å": "W 0.000 0.000 0.000; Cl -0.706 1.512 -1.440; Cl -1.466 -1.217 1.098; Cl -0.067 1.545 1.611; Cl 2.154 -0.263 0.397; O 0.092 -1.231 -1.320; H 0.195 -1.858 -2.046"}}, {"species": "WCl4(OH)⁻", "spin": "triplet", "⟨S²⟩_in_ωB97M-V": 2.01, "spins_relaxed": ["singlet", "triplet"], "electronic_energies_of_other_low_spins_over_this_one_eV": {"singlet": {"ωB97M-V": 0.34, "PBE0-D3(BJ)": 0.35, "r²SCAN-D4": 0.35, "B2GP-PLYP-D3(BJ)": 0.35, "note": "This is a mixture of spins (⟨S²⟩ is 0.99 in ωB97M-V), so the pure singlet's gap may differ much. It's probably about twice as large."}}, "starts_relaxed": {"by the learned potential": 46, "by DFT": 16}, "in_ωB97X-D3(BJ)": {"parts": [{"part": "W", "count": 1, "Hirshfeld_charge_e": 0.39, "Hirshfeld_spin": 1.59}, {"part": "Cl", "count": 1, "distances_Å": {"W–Cl": 2.38}, "Hirshfeld_charge_e": -0.35, "Hirshfeld_spin": 0.12}, {"part": "Cl", "count": 2, "distances_Å": {"W–Cl": 2.302}, "Hirshfeld_charge_e": -0.24, "Hirshfeld_spin": 0.07}, {"part": "Cl", "count": 1, "distances_Å": {"W–Cl": 2.429}, "Hirshfeld_charge_e": -0.37, "Hirshfeld_spin": 0.09}, {"part": "OH", "count": 1, "distances_Å": {"W–O": 1.888}, "Hirshfeld_charge_e": -0.18, "Hirshfeld_spin": 0.05}], "angles_degrees": {"Cl–W–Cl": [91, 92, 122, 176], "Cl–W–O": [85, 91, 119]}, "zero_point_energy_eV": 0.518, "harmonic_wavenumbers_cm⁻¹": "78 109 133 137 141 158 220 300 321 374 385 630 702 910 3764", "atoms_Å": "W 0.000 0.000 0.000; Cl -1.724 1.152 -1.168; Cl -1.538 -1.186 1.236; Cl 0.901 1.984 0.745; Cl 1.817 -1.239 1.030; O 0.643 -0.748 -1.610; H 1.409 -1.312 -1.428"}}], "run_times": ["ωB97X-D3(BJ) relaxations of a neutral species, with its vibrations, and its single points in four functionals and with spin–orbit coupling, and its ions at that structure, its Hartree–Fock orbitals and its dipole in small fields, in PySCF, 3 runs (5 to 7 atoms): 1,146 to 1,498 s each on 8 vCPUs (AMD EPYC).", "CCSD(T) in a quadruple-zeta basis, in PySCF, 6 runs (7 atoms): 1,126 to 6,269 s each on 32 vCPUs (AMD EPYC, Intel Xeon).", "search over the ions' shapes, conformers and spins, with the learned potential OrbMol-v2, 3 runs (5 to 7 atoms): 22 to 45 s each on 4 vCPUs (AMD EPYC).", "ωB97X-D3(BJ) relaxations of a cation, with its vibrations, and its single points in four functionals and with spin–orbit coupling, in PySCF, 3 runs (5 to 7 atoms): 579 to 1,444 s each on 8 vCPUs (AMD EPYC).", "ωB97X-D3(BJ) relaxations of an anion, with its vibrations, and its single points in four functionals and with spin–orbit coupling, in PySCF, 3 runs (5 to 7 atoms): 1,301 to 2,557 s each on 8 vCPUs (AMD EPYC, Intel Xeon).", "search over shapes, conformers and spins, with the learned potential OrbMol-v2 (6 atoms): 33 s on 4 vCPUs (AMD EPYC).", "CCSD(T) in a quadruple-zeta basis, in PySCF, 12 runs (5 to 6 atoms): 1,574 to 6,142 s each on 16 vCPUs (AMD EPYC, Intel Xeon).", "ωB97X-D3(BJ) relaxations of a neutral species, with its vibrations, and its single points in four functionals and with spin–orbit coupling, and its ions at that structure, its Hartree–Fock orbitals and its dipole in small fields, in PySCF, 2 runs (1 to 2 atoms): 20 to 21 s each on 4 vCPUs (AMD EPYC).", "CCSD(T) in a quadruple-zeta basis, in PySCF, 6 runs (1 to 2 atoms): 6 to 10 s each on 4 vCPUs (AMD EPYC).", "ωB97X-D3(BJ) relaxations of a cation, with its vibrations, and its single points in four functionals and with spin–orbit coupling, in PySCF, 2 runs (1 to 2 atoms): 14 to 16 s each on 4 vCPUs (AMD EPYC).", "ωB97X-D3(BJ) relaxations of an anion, with its vibrations, and its single points in four functionals and with spin–orbit coupling, in PySCF, 2 runs (1 to 2 atoms): 13 to 16 s each on 4 vCPUs (AMD EPYC)."]}